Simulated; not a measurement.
{"formula": "SrCaPd10", "space_group": "Pmmm", "property": "optical response and colour of a metal", "method": {"name": "r²SCAN", "program": "dft", "known_error": "In our tests on 21 metals, its reflectance near 633 nm missed the measured one by 4 percentage points in the median, but by 19 to 28 in copper, TiN and AuAl₂, and in an earlier test by 38 in VN."}, "notes": ["The spectrum is that of independent particles, without local fields or spin–orbit coupling. The free electrons' damping isn't calculated, but taken as 0.1 eV. The transitions between bands are smeared by 0.1 eV, and their lifetimes, which would smooth peaks and dips, are left out.", "A reflectance is a flat surface's at normal incidence, and the colour is that of its mirror reflection in daylight. They and ε are means over polarisations. The film is free-standing and has that mean ε, and the sunlight is AM1.5G. The sphere is far smaller than the wavelength, and a value for a range is a mean over photon energy.", "The lowest plasmon is taken as the first energy at which ε₁ rises through zero with an ε₂ under 2, or under 5 if that zero is sharp. The strongest peak of energy loss can lie far higher."], "values": {"unscreened_plasma_energy_of_free_electrons_eV": 4.61, "least_unscreened_plasma_energy_over_polarisations_eV": 4.18, "polarisation_of_plasmon_and_onset": "along a", "lowest_plasmon_eV": 7.64, "interband_onset_eV": null, "reflectance_percent": {"450 nm": 56, "550 nm": 61, "633 nm": 65, "650 nm": 65}, "permittivity_at_633_nm": {"ε1": -10, "ε2": 18}, "interband_ε2": {"0.5 eV": 39, "0.75 eV": 38, "1 eV": 44, "1.25 eV": 41, "1.5 eV": 28, "2 eV": 17, "3 eV": 9.4, "5 eV": 4.5}, "plasmonic_quality_−ε1/ε2_at_633_nm": 0.57, "colour_CIELAB": {"L*": 83, "a*": 1, "b*": 4, "C*": 4}, "sunlight_absorbed_by_an_opaque_piece_percent": 34, "daylight_through_a_10_nm_film_percent": 27, "width_of_hyperbolic_range_eV": 0.0, "absorption_of_a_small_sphere_in_water_um2_per_um3": {"400 to 700 nm": 20, "700 to 1350 nm": 4.1}, "mean_interband_ε2_from_800_to_2500_nm": 38}, "structure": {"cell": {"a": 4.41, "b": 5.349, "c": 9.274}, "sites": [["Sr", "1a", 0, 0, 0], ["Ca", "1g", 0, 0.5, 0.5], ["Pd", "1d", 0.5, 0, 0.5], ["Pd", "1f", 0.5, 0.5, 0], ["Pd", "2q", 0, 0, 0.3379], ["Pd", "2r", 0, 0.5, 0.1726], ["Pd", "4v", 0.5, 0.2507, 0.2524]], "relaxed_in": "r²SCAN", "starting_structure": "a calculated one from the Alexandria database"}, "ground_state": {"method": "r²SCAN", "program": "dft", "energy_above_hull_meV_per_atom": 7, "magnetic_order": "none"}, "notes_on_the_results": {"notes": ["The free electrons' plasma energy is 4.61 eV (5.3 along a, 4.3 along b and 4.2 along c). The plasmon is given for light polarised along a, where the crystal conducts best. That polarisation's ε₁ first rises through zero at 1.00 eV, but with an ε₂ of 46 that is too damped to count as a plasmon. The lowest zero that is sharp, or has little loss, is the plasmon at 7.64 eV. By axis, the lowest plasmons are: 7.64 eV (a zero at 1.00 eV is too damped) along a, none under 8 eV along b and none under 8 eV along c.", "Up to 8 eV, the mean ε₂ of the transitions between bands has a local peak of 45 at 1.0 eV. For light polarised along a, the ε₂ of the transitions between bands is already over 1 at 0.3 eV, the lowest energy that is looked at, so no onset is given. A clear window, in which it stays under 1 just above the plasmon, is looked for only where the plasmon lies under 5 eV.", "At 633 nm, depending on the polarisation, it reflects 67% along a, 64% along b and 63% along c, a contrast of 4 points.", "The absorption of a small sphere of it in water has no strong, clear peak between 0.5 and 5 eV, but rises to 108 μm² per μm³ by 5 eV. The sphere's plasmon needs ε₁ near −3.5 and a small ε₂.", "From 7.65 eV to 8 eV, the highest that is looked at, ε₁ is negative for one polarisation and positive for another. But to count as hyperbolic it has to be larger in size than ε₂ in both, and no such range is 0.05 eV wide. Within that stretch it comes nearest at 7.87 eV, where ε is 0.20 + 1.1i along a, −0.33 + 1.8i along b and −0.29 + 1.9i along c."]}, "run_times": {"this_property": ["r²SCAN single point with independent-particle optics (12 atoms, 280 k-points, 140-point k-mesh for the optics, 227 bands, k·p interpolation between the k-points): 2.5 min on 4 vCPUs (AMD EPYC)."]}}